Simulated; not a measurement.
{"formula": "EuAg4In8", "space_group": "I4/mmm", "property": "altermagnetism and spin splitting", "method": {"name": "r²SCAN", "program": "dft", "known_error": "Its classing of a given order agreed with a second analysis for all 137 antiferromagnets in our tests, so it is as sure as the calculated order and structure."}, "notes": ["These values belong to the calculated collinear order, which may well not be the real one, and another order would have others.", "The remaining notes are on the crystal's structure and ground state.", "r²SCAN puts Eu's filled 4f levels too high, which narrows the gap of a compound of divalent Eu or closes it, and its volume can be 5% too small.", "r²SCAN can choose the wrong magnetic order in a metal."], "caution": "The crystal's structure or ground state is in some doubt; see the notes after the results.", "values": {"is_altermagnet": false, "largest_spin_moment_within_a_sphere_μB": 6.93}, "structure": {"cell": {"a": 10.027, "c": 5.876}, "sites": [["Eu", "2a", 0, 0, 0], ["Ag", "8f", 0.25, 0.25, 0.25], ["In", "8i", 0.3459, 0, 0], ["In", "8j", 0.2845, 0.5, 0]], "relaxed_in": "r²SCAN", "starting_structure": "a calculated one from the Materials Project"}, "ground_state": {"method": "r²SCAN", "program": "dft", "energy_above_hull_meV_per_atom": 27, "magnetic_order": "antiferromagnetic", "kind_of_order_is_decided_in_this_method": false}, "notes_on_the_results": {"notes": ["In the calculated order, spins are parallel out to 5.88 Å, and opposed in half of the Eu–Eu pairs at 7.67 Å and in all at 10.03 Å. The real crystal's pattern can be another.", "It isn't an altermagnet, since a translation takes one spin's atoms to the other's, which makes the two spins' bands the same at every k-point. None of the orders that were searched is one.", "The remaining notes are on the crystal's structure and ground state.", "The magnetic order is undecided, since the lowest states are too close to rank with confidence."]}}